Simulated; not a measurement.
{"material": "Si₀.₁₅₆₂₅Ge₀.₈₄₃₇₅/Si₀.₃₇₅Ge₀.₆₂₅ on Si₀.₅Ge₀.₅(001)", "family": "junctions of silicon, germanium and tin", "design": {"substrate": "Si0.5Ge0.5", "face": "001", "first": "Si0.15625Ge0.84375", "second": "Si0.375Ge0.625"}, "junction": "Si₀.₁₅₆₂₅Ge₀.₈₄₃₇₅/Si₀.₃₇₅Ge₀.₆₂₅ on Si₀.₅Ge₀.₅(001)", "substrate": "Si0.5Ge0.5", "face": "001", "method": "VASP. Each layer is strained to the substrate's lattice and relaxed in r²SCAN+rVV10. Its band edges are HSE06's, plus the shift that spin–orbit coupling gives the valence edge in r²SCAN. A superlattice of the two, relaxed in r²SCAN, lines them up. An alloy's conduction edge is the centre of its lowest unfolded valley. Its valence edge comes from the centre of its cell's three top levels, split again by the standard three-band formula, with its parents' calculated splitting under this strain and the cell's own strength of spin–orbit coupling.", "check_against_measurements": {"summary": "Against 19 measured junctions on (001), the barrier for holes missed by 0.10 eV on average, which passed narrowly. Most were measured by only one laboratory each, 17 have pure silicon as one side, and only three differ in tin, by up to 10%. The four barriers for electrons all join silicon to alloys with at most 35% germanium, so those in germanium-rich or tin alloys are unchecked, as are junctions of germanium with its tin alloys, the (110) face and the gaps.", "properties": {"barrier for holes": {"bar": "met", "least_change_taken_as_resolved": "0.2 eV"}, "barrier for electrons": {"bar": "missed, with only four measured junctions against the six needed, though those were 0.05 eV off on average", "least_change_taken_as_resolved": "0.2 eV"}}}, "limits": "The atoms are at rest and the interfaces abrupt. Each layer is taken as coherent and uniform, whether or not it could be grown so. This method's gaps are mostly too small, by up to about 0.3 eV in cubic III–V compounds, 0.5 in cubic II–VI ones and 0.9 in ZnO, so it can close a narrow gap that is really open. Against the centre of the top levels in cells of 256 atoms, in r²SCAN without spin–orbit coupling, an alloy's valence edge was mostly within 0.04 eV, but up to 0.12 too low in alloys of very unlike anions, whose highest, partly localised level lay up to 0.18 above it. The small cell also mixes the valleys, so the conduction edge can lie 0.3 eV above the cell's lowest level, and is then uncertain by about 0.1.", "definition": "A barrier is the step in energy that a carrier meets in passing from the first layer into the second, as the mean of the superlattice's two interfaces. For electrons it is the second layer's conduction edge less the first's, and for holes the first layer's valence edge less the second's.", "barriers_eV": {"HSE06": {"electrons": -0.086, "holes": 0.211}, "HSE06 with spin–orbit coupling": {"electrons": -0.086, "holes": 0.227}}, "alignment_as_calculated": "of type II, with electrons in the second layer and holes in the first, whose edges lie 0.71 eV apart, though its smaller barrier is near enough to zero for the method's error to change the type", "first_layer": {"material": "Si0.15625Ge0.84375", "cell": "one special quasirandom structure of 32 atoms", "unstrained_a_by_Vegards_law_A": 5.616, "mean_strain_in_plane_percent": -1.34, "strain_along_growth_axis_percent": 0.86, "mean_tensile_stress_in_plane_GPa": -2.0, "mean_bond_lengths_A": {"Ge–Ge": 2.43, "Si–Ge": 2.39, "Si–Si": 2.352}, "band_gap_eV": {"HSE06": 0.88, "HSE06 with spin–orbit coupling": 0.794}, "HSE06_valleys_above_conduction_edge_eV": {"Δ": [0.0, 0.0, 0.19], "L": [0.09, 0.11, 0.1, 0.1], "X": [0.13, 0.14, 0.32], "Γ": [0.63]}, "splitting_of_top_two_valence_bands_from_its_parents_under_this_strain_eV": 0.095, "small_cells_own_highest_level_above_the_valence_edge_eV": -0.002, "structure_before_relaxing": {"cell_A": [[7.836, 0.0, 0.0], [0.0, 7.836, 0.0], [0.0, 0.0, 11.375]], "symbols": ["Si", "Ge", "Ge", "Ge", "Si", "Ge", "Ge", "Ge", "Ge", "Ge", "Ge", "Ge", "Si", "Ge", "Ge", "Ge", "Ge", "Ge", "Si", "Si", "Ge", "Ge", "Ge", "Ge", "Ge", "Ge", "Ge", "Ge", "Ge", "Ge", "Ge", "Ge"], "positions_A": [[0.0, 0.0, 0.711], [1.959, 0.0, 2.133], [1.959, 1.959, 3.555], [0.0, 1.959, 4.976], [0.0, 0.0, 6.398], [1.959, 0.0, 7.82], [1.959, 1.959, 9.242], [0.0, 1.959, 10.664], [0.0, 3.918, 0.711], [1.959, 3.918, 2.133], [1.959, 5.877, 3.555], [0.0, 5.877, 4.976], [0.0, 3.918, 6.398], [1.959, 3.918, 7.82], [1.959, 5.877, 9.242], [0.0, 5.877, 10.664], [3.918, 0.0, 0.711], [5.877, 0.0, 2.133], [5.877, 1.959, 3.555], [3.918, 1.959, 4.976], [3.918, 0.0, 6.398], [5.877, 0.0, 7.82], [5.877, 1.959, 9.242], [3.918, 1.959, 10.664], [3.918, 3.918, 0.711], [5.877, 3.918, 2.133], [5.877, 5.877, 3.555], [3.918, 5.877, 4.976], [3.918, 3.918, 6.398], [5.877, 3.918, 7.82], [5.877, 5.877, 9.242], [3.918, 5.877, 10.664]]}, "structure_after_relaxing": {"cell_A": [[7.836, 0.0, 0.0], [0.0, 7.836, 0.0], [0.0, 0.0, 11.329]], "symbols": ["Si", "Ge", "Ge", "Ge", "Si", "Ge", "Ge", "Ge", "Ge", "Ge", "Ge", "Ge", "Si", "Ge", "Ge", "Ge", "Ge", "Ge", "Si", "Si", "Ge", "Ge", "Ge", "Ge", "Ge", "Ge", "Ge", "Ge", "Ge", "Ge", "Ge", "Ge"], "positions_A": [[-0.005, 0.008, 0.722], [1.931, 0.006, 2.115], [1.974, 1.954, 3.57], [-0.027, 1.959, 4.979], [-0.003, 0.005, 6.366], [1.936, 0.008, 7.753], [1.947, 1.955, 9.197], [-0.0, 1.931, 10.643], [-0.006, 3.909, 0.72], [1.958, 3.912, 2.136], [1.945, 5.881, 3.546], [-0.001, 5.877, 5.004], [-0.003, 3.913, 6.366], [1.932, 3.911, 7.759], [1.95, 5.881, 9.192], [-0.004, 5.905, 10.65], [3.922, 0.004, 0.715], [5.904, 0.032, 2.137], [5.864, 1.954, 3.569], [3.944, 1.955, 4.928], [3.923, 0.031, 6.343], [5.901, 0.003, 7.759], [5.889, 1.955, 9.197], [3.918, 1.958, 10.608], [3.923, 3.914, 0.715], [5.877, 3.886, 2.162], [5.89, 5.882, 3.546], [3.918, 5.882, 4.949], [3.923, 3.887, 6.343], [5.905, 3.915, 7.766], [5.886, 5.881, 9.193], [3.922, 5.878, 10.614]]}}, "second_layer": {"material": "Si0.375Ge0.625", "cell": "one special quasirandom structure of 32 atoms", "unstrained_a_by_Vegards_law_A": 5.568, "mean_strain_in_plane_percent": -0.48, "strain_along_growth_axis_percent": 0.1, "mean_tensile_stress_in_plane_GPa": -0.6, "mean_bond_lengths_A": {"Ge–Ge": 2.434, "Si–Ge": 2.393, "Si–Si": 2.361}, "band_gap_eV": {"HSE06": 1.005, "HSE06 with spin–orbit coupling": 0.936}, "HSE06_valleys_above_conduction_edge_eV": {"Δ": [0.0, 0.0, 0.02], "X": [0.12, 0.11, 0.11], "L": [0.3, 0.26, 0.3, 0.31], "Γ": [1.15]}, "splitting_of_top_two_valence_bands_from_its_parents_under_this_strain_eV": 0.042, "small_cells_own_highest_level_above_the_valence_edge_eV": 0.0, "structure_before_relaxing": {"cell_A": [[7.836, 0.0, 0.0], [0.0, 7.836, 0.0], [0.0, 0.0, 11.187]], "symbols": ["Si", "Ge", "Ge", "Ge", "Ge", "Ge", "Si", "Ge", "Si", "Ge", "Si", "Ge", "Ge", "Ge", "Ge", "Ge", "Si", "Si", "Si", "Ge", "Ge", "Ge", "Ge", "Si", "Si", "Ge", "Ge", "Si", "Ge", "Si", "Ge", "Si"], "positions_A": [[0.0, 0.0, 0.699], [1.959, 0.0, 2.098], [1.959, 1.959, 3.496], [0.0, 1.959, 4.894], [0.0, 0.0, 6.293], [1.959, 0.0, 7.691], [1.959, 1.959, 9.089], [0.0, 1.959, 10.488], [0.0, 3.918, 0.699], [1.959, 3.918, 2.098], [1.959, 5.877, 3.496], [0.0, 5.877, 4.894], [0.0, 3.918, 6.293], [1.959, 3.918, 7.691], [1.959, 5.877, 9.089], [0.0, 5.877, 10.488], [3.918, 0.0, 0.699], [5.877, 0.0, 2.098], [5.877, 1.959, 3.496], [3.918, 1.959, 4.894], [3.918, 0.0, 6.293], [5.877, 0.0, 7.691], [5.877, 1.959, 9.089], [3.918, 1.959, 10.488], [3.918, 3.918, 0.699], [5.877, 3.918, 2.098], [5.877, 5.877, 3.496], [3.918, 5.877, 4.894], [3.918, 3.918, 6.293], [5.877, 3.918, 7.691], [5.877, 5.877, 9.089], [3.918, 5.877, 10.488]]}, "structure_after_relaxing": {"cell_A": [[7.836, 0.0, 0.0], [0.0, 7.836, 0.0], [0.0, 0.0, 11.148]], "symbols": ["Si", "Ge", "Ge", "Ge", "Ge", "Ge", "Si", "Ge", "Si", "Ge", "Si", "Ge", "Ge", "Ge", "Ge", "Ge", "Si", "Si", "Si", "Ge", "Ge", "Ge", "Ge", "Si", "Si", "Ge", "Ge", "Si", "Ge", "Si", "Ge", "Si"], "positions_A": [[-0.025, 0.001, 0.723], [1.97, -0.03, 2.063], [1.962, 1.964, 3.459], [-0.035, 1.96, 4.843], [0.005, 0.003, 6.277], [1.972, 0.028, 7.7], [1.99, 1.957, 9.104], [0.023, 1.959, 10.479], [0.003, 3.918, 0.708], [1.97, 3.95, 2.061], [1.988, 5.873, 3.48], [0.024, 5.875, 4.85], [-0.026, 3.915, 6.295], [1.971, 3.892, 7.699], [1.985, 5.881, 9.11], [-0.013, 5.878, 10.502], [3.943, 0.004, 0.677], [5.867, 0.024, 2.057], [5.872, 1.934, 3.431], [3.952, 1.959, 4.842], [3.913, -0.024, 6.24], [5.864, -0.008, 7.676], [5.846, 1.986, 9.075], [3.898, 1.96, 10.478], [3.915, 3.915, 0.662], [5.867, 3.892, 2.056], [5.848, 5.903, 3.454], [3.897, 5.875, 4.847], [3.944, 3.941, 6.258], [5.865, 3.925, 7.676], [5.849, 5.849, 9.081], [3.929, 5.877, 10.5]]}}, "superlattice_before_relaxing": {"cell_A": [[7.836, 0.0, 0.0], [0.0, 7.836, 0.0], [0.0, 0.0, 33.715]], "symbols": ["Si", "Ge", "Ge", "Ge", "Si", "Ge", "Ge", "Ge", "Ge", "Ge", "Ge", "Ge", "Si", "Ge", "Ge", "Ge", "Ge", "Ge", "Si", "Si", "Ge", "Ge", "Ge", "Ge", "Ge", "Ge", "Ge", "Ge", "Ge", "Ge", "Ge", "Ge", "Si", "Ge", "Ge", "Ge", "Ge", "Ge", "Ge", "Ge", "Ge", "Ge", "Si", "Si", "Ge", "Ge", "Ge", "Ge", "Si", "Ge", "Ge", "Ge", "Ge", "Ge", "Si", "Ge", "Si", "Ge", "Si", "Ge", "Ge", "Ge", "Ge", "Ge", "Si", "Si", "Si", "Ge", "Ge", "Ge", "Ge", "Si", "Si", "Ge", "Ge", "Si", "Ge", "Si", "Ge", "Si", "Si", "Ge", "Ge", "Ge", "Si", "Ge", "Si", "Ge", "Si", "Si", "Si", "Ge", "Si", "Ge", "Ge", "Si"], "positions_A": [[7.831, 0.008, 0.722], [1.931, 0.006, 2.115], [1.974, 1.954, 3.57], [7.809, 1.959, 4.979], [7.833, 0.005, 6.366], [1.936, 0.008, 7.753], [1.947, 1.955, 9.197], [7.836, 1.931, 10.643], [7.83, 3.909, 0.72], [1.958, 3.912, 2.136], [1.945, 5.881, 3.546], [7.835, 5.877, 5.004], [7.833, 3.913, 6.366], [1.932, 3.911, 7.759], [1.95, 5.881, 9.192], [7.832, 5.905, 10.65], [3.922, 0.004, 0.715], [5.904, 0.032, 2.137], [5.864, 1.954, 3.569], [3.944, 1.955, 4.928], [3.923, 0.031, 6.343], [5.901, 0.003, 7.759], [5.889, 1.955, 9.197], [3.918, 1.958, 10.608], [3.923, 3.914, 0.715], [5.877, 3.886, 2.162], [5.89, 5.882, 3.546], [3.918, 5.882, 4.949], [3.923, 3.887, 6.343], [5.905, 3.915, 7.766], [5.886, 5.881, 9.193], [3.922, 5.878, 10.614], [7.831, 0.008, 12.05], [1.931, 0.006, 13.443], [1.974, 1.954, 14.898], [7.809, 1.959, 16.308], [7.83, 3.909, 12.049], [1.958, 3.912, 13.465], [1.945, 5.881, 14.875], [7.835, 5.877, 16.332], [3.922, 0.004, 12.044], [5.904, 0.032, 13.466], [5.864, 1.954, 14.897], [3.944, 1.955, 16.257], [3.923, 3.914, 12.043], [5.877, 3.886, 13.49], [5.89, 5.882, 14.875], [3.918, 5.882, 16.278], [7.812, 0.001, 17.717], [1.97, 7.806, 19.056], [1.962, 1.964, 20.452], [7.801, 1.96, 21.837], [0.005, 0.003, 23.27], [1.972, 0.028, 24.693], [1.99, 1.957, 26.097], [0.023, 1.959, 27.472], [0.003, 3.918, 17.701], [1.97, 3.95, 19.054], [1.988, 5.873, 20.473], [0.024, 5.875, 21.843], [7.81, 3.915, 23.288], [1.971, 3.892, 24.692], [1.985, 5.881, 26.103], [7.823, 5.878, 27.495], [3.943, 0.004, 17.67], [5.867, 0.024, 19.05], [5.872, 1.934, 20.424], [3.952, 1.959, 21.835], [3.913, 7.812, 23.234], [5.864, 7.828, 24.669], [5.846, 1.986, 26.068], [3.898, 1.96, 27.471], [3.915, 3.915, 17.655], [5.867, 3.892, 19.049], [5.848, 5.903, 20.447], [3.897, 5.875, 21.841], [3.944, 3.941, 23.252], [5.865, 3.925, 24.669], [5.849, 5.849, 26.075], [3.929, 5.877, 27.493], [7.812, 0.001, 28.864], [1.97, 7.806, 30.204], [1.962, 1.964, 31.599], [7.801, 1.96, 32.984], [0.003, 3.918, 28.849], [1.97, 3.95, 30.202], [1.988, 5.873, 31.621], [0.024, 5.875, 32.991], [3.943, 0.004, 28.818], [5.867, 0.024, 30.198], [5.872, 1.934, 31.572], [3.952, 1.959, 32.983], [3.915, 3.915, 28.802], [5.867, 3.892, 30.197], [5.848, 5.903, 31.595], [3.897, 5.875, 32.988]]}, "superlattice_after_relaxing": {"cell_A": [[7.836, 0.0, 0.0], [0.0, 7.836, 0.0], [0.0, 0.0, 33.715]], "symbols": ["Si", "Ge", "Ge", "Ge", "Si", "Ge", "Ge", "Ge", "Ge", "Ge", "Ge", "Ge", "Si", "Ge", "Ge", "Ge", "Ge", "Ge", "Si", "Si", "Ge", "Ge", "Ge", "Ge", "Ge", "Ge", "Ge", "Ge", "Ge", "Ge", "Ge", "Ge", "Si", "Ge", "Ge", "Ge", "Ge", "Ge", "Ge", "Ge", "Ge", "Ge", "Si", "Si", "Ge", "Ge", "Ge", "Ge", "Si", "Ge", "Ge", "Ge", "Ge", "Ge", "Si", "Ge", "Si", "Ge", "Si", "Ge", "Ge", "Ge", "Ge", "Ge", "Si", "Si", "Si", "Ge", "Ge", "Ge", "Ge", "Si", "Si", "Ge", "Ge", "Si", "Ge", "Si", "Ge", "Si", "Si", "Ge", "Ge", "Ge", "Si", "Ge", "Si", "Ge", "Si", "Si", "Si", "Ge", "Si", "Ge", "Ge", "Si"], "positions_A": [[7.828, 0.01, 0.707], [1.93, 0.008, 2.095], [1.975, 1.955, 3.554], [7.808, 1.96, 4.966], [7.833, 0.006, 6.358], [1.935, 0.009, 7.749], [1.945, 1.955, 9.197], [7.837, 1.932, 10.648], [7.822, 3.907, 0.699], [1.959, 3.909, 2.11], [1.943, 5.88, 3.528], [7.837, 5.876, 4.996], [7.833, 3.911, 6.36], [1.931, 3.909, 7.756], [1.949, 5.881, 9.191], [7.832, 5.904, 10.654], [3.923, -0.022, 0.698], [5.904, 0.023, 2.123], [5.861, 1.954, 3.55], [3.944, 1.956, 4.917], [3.921, 0.032, 6.335], [5.902, 0.004, 7.755], [5.891, 1.955, 9.197], [3.917, 1.959, 10.608], [3.929, 3.938, 0.686], [5.874, 3.895, 2.147], [5.891, 5.882, 3.541], [3.915, 5.88, 4.939], [3.922, 3.887, 6.337], [5.906, 3.914, 7.761], [5.887, 5.881, 9.191], [3.922, 5.877, 10.614], [7.832, 0.009, 12.057], [1.934, 0.006, 13.449], [1.981, 1.948, 14.913], [7.811, 1.954, 16.313], [7.832, 3.91, 12.061], [1.962, 3.914, 13.483], [1.953, 5.89, 14.894], [7.825, 5.884, 16.328], [3.922, 0.005, 12.045], [5.902, 0.036, 13.472], [5.858, 1.953, 14.913], [3.944, 1.948, 16.291], [3.922, 3.914, 12.049], [5.874, 3.884, 13.5], [5.883, 5.885, 14.877], [3.929, 5.89, 16.311], [7.81, 0.0, 17.709], [1.97, 7.815, 19.046], [1.961, 1.967, 20.448], [7.801, 1.961, 21.835], [0.007, 0.002, 23.268], [1.973, 0.028, 24.695], [1.99, 1.957, 26.1], [0.024, 1.96, 27.477], [-0.005, 3.919, 17.681], [1.972, 3.941, 19.029], [1.99, 5.87, 20.454], [0.028, 5.874, 21.836], [7.81, 3.916, 23.287], [1.972, 3.891, 24.694], [1.985, 5.88, 26.108], [7.822, 5.876, 27.502], [3.948, 0.028, 17.675], [5.869, 0.022, 19.048], [5.875, 1.935, 20.419], [3.953, 1.96, 21.831], [3.912, 7.811, 23.23], [5.864, 7.827, 24.669], [5.846, 1.987, 26.07], [3.897, 1.962, 27.478], [3.926, 3.893, 17.637], [5.867, 3.894, 19.041], [5.848, 5.902, 20.445], [3.894, 5.874, 21.834], [3.944, 3.942, 23.25], [5.864, 3.926, 24.668], [5.848, 5.848, 26.078], [3.929, 5.875, 27.499], [7.811, 0.001, 28.87], [1.971, 7.802, 30.207], [1.961, 1.952, 31.61], [7.802, 1.926, 32.999], [0.004, 3.918, 28.86], [1.968, 3.952, 30.224], [1.986, 5.884, 31.646], [0.014, 5.907, 33.017], [3.943, 0.003, 28.821], [5.865, 0.024, 30.203], [5.873, 1.928, 31.585], [3.95, 1.951, 32.994], [3.914, 3.915, 28.817], [5.868, 3.891, 30.211], [5.848, 5.907, 31.606], [3.905, 5.883, 33.004]]}, "run_times": ["r²SCAN+rVV10 relaxation of a strained layer in VASP, 2 runs (32 atoms): 1,374 to 2,492 s each on 16 vCPUs (AMD EPYC).", "r²SCAN and HSE06 levels of a strained layer in VASP, 2 runs (32 atoms): 2,267 to 2,894 s each on 16 vCPUs (AMD EPYC).", "r²SCAN levels of a strained layer, without and with spin–orbit coupling, in VASP, 2 runs (32 atoms): 736 to 756 s each on 16 vCPUs (AMD EPYC, Intel Xeon).", "r²SCAN relaxation of the superlattice in VASP (96 atoms): 756 s on 60 vCPUs (AMD EPYC)."]}